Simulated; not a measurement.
{"formula": "CsRb3I4", "space_group": "Cmmm", "property": "Bader charges", "method": {"name": "r²SCAN+rVV10, with Bader's analysis of the density", "program": "our DFT code", "known_error": "In our tests on over 100 crystals, our DFT code's and VASP's mean charges of an element differed by 0.01 e in the median, and by about 0.3 e at most, in perchlorates, where our DFT code's match a calculation with all the electrons."}, "notes": ["A Bader charge is not an oxidation state: in a salt it's usually smaller, and in an alloy it also counts how the atoms share the space.", "Our own script averages the atoms' charges, and gives any maximum of the density on a bond between two like atoms of a non-metal or metalloid to those atoms.", "The values leave out spin–orbit coupling.", "The remaining notes are on the crystal's structure and ground state.", "The gap of a halide in r²SCAN+rVV10 is typically 25 to 35% too narrow, by our tests.", "With spin–orbit coupling a gap in r²SCAN+rVV10 is usually too narrow, so it needn't be nearer the real one than the gap without."], "values": {"mean_charges_e": {"Cs": 0.8, "Rb": 0.83, "I": -0.82}, "mean_basin_volumes_Å3": {"Cs": 41.2, "Rb": 31.3, "I": 64.5}}, "structure": {"cell": {"a": 10.48, "b": 14.8, "c": 5.225}, "sites": [["Cs", "2a", 0, 0, 0], ["Rb", "2b", 0.5, 0, 0], ["Rb", "4f", 0.25, 0.25, 0.5], ["I", "4h", 0.2601, 0, 0.5], ["I", "4i", 0, 0.2549, 0]], "relaxed_in": "r²SCAN+rVV10", "starting_structure": "a calculated one from the Alexandria database"}, "ground_state": {"method": "r²SCAN+rVV10", "program": "our DFT code", "energy_above_hull_meV_per_atom": 13, "magnetic_order": "none"}, "notes_on_the_results": {"notes": ["The basins leave out 3% of the cell, where the density is under 0.001 electrons per bohr³."]}, "run_times": {"this_property": ["Our DFT code, r²SCAN+rVV10 single point with Bader charges (8 atoms, 96 k-points): 29 s on 4 vCPUs (Intel Xeon)."]}}